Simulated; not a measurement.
{"formula": "Sm3OSF5", "space_group": "Pm", "property": "band gap", "method": {"name": "HSE06, without phonons or spin–orbit coupling", "program": "our DFT code", "known_error": "In our tests on crystals other than halides to which it gave 4 to 6 eV, HSE06 missed 14 measured band gaps by 0.4 eV on average, nearly always too narrow, and 28 edges of absorption by as much, either way."}, "notes": ["Real 4f levels can lie within the gap, and absorb light below it.", "The remaining notes are on the crystal's structure and ground state.", "Sm is calculated as trivalent, with its 4f electrons held in the core, so their moment and levels are left out. Its PAW file is pslibrary's, regenerated with an added f projector that was set by agreement with VASP.", "Sm's empty 4f level may really lie below the conduction band, and narrow the gap."], "structure": {"cell": {"a": 9.522, "b": 3.759, "c": 9.571, "beta": 119.61}, "sites": [["Sm", "1a", 0, 0, 0], ["Sm", "1a", 0.1679, 0, 0.6871], ["Sm", "1a", 0.4539, 0, 0.1413], ["Sm", "1b", 0.2737, 0.5, 0.3771], ["Sm", "1b", 0.574, 0.5, 0.8697], ["Sm", "1b", 0.7475, 0.5, 0.5589], ["O", "1a", 0.2526, 0, 0.2209], ["O", "1a", 0.4335, 0, 0.8858], ["S", "1a", 0.5406, 0, 0.6056], ["S", "1b", 0.196, 0.5, 0.9344], ["F", "1a", 0.1442, 0, 0.4343], ["F", "1a", 0.7115, 0, 0.3935], ["F", "1a", 0.7561, 0, 0.9991], ["F", "1a", 0.9166, 0, 0.7066], ["F", "1b", 0.0136, 0.5, 0.1536], ["F", "1b", 0.2996, 0.5, 0.6466], ["F", "1b", 0.4925, 0.5, 0.3205], ["F", "1b", 0.5977, 0.5, 0.1244], ["F", "1b", 0.8242, 0.5, 0.8407], ["F", "1b", 0.9911, 0.5, 0.5575]], "relaxed_in": "r²SCAN", "starting_structure": "a calculated one from the Materials Project"}, "values": {"band_gap_eV": 4.7, "gap_type": "direct", "valence_top_at": "Γ", "conduction_bottom_at": "Γ", "least_direct_gap_eV": 4.7}, "ground_state": {"method": "r²SCAN", "program": "our DFT code", "energy_above_hull_meV_per_atom": 0, "band_gap_eV": 4.05, "magnetic_order_without_4f_moments": "none"}, "run_times": {"this_property": ["Our DFT code, HSE06 single point with band energies (20 atoms, 20 k-points, bands at 5 k-points): 1.9 min on 16 vCPUs (Intel Xeon 6975P-C)."]}}